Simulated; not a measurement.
{"series": "Loss of NH2 from MCl3(NH2) as a radical, in the gas", "what_changes": "the central atom, M", "about": "These values are gathered from the members' own records, and the series may have further members that aren't given here. A pair of members is compared in the methods that have both. The methods disagree on it if two put it in opposite orders, each by more than any stated margin, and it's otherwise too close to tell if one is within that margin. Signs are counted likewise. A percentage is null where the mean size is within the margin. Agreement between methods doesn't show that they're right.", "quantities": [{"quantity": "the reaction's enthalpy at 298 K, in kJ/mol", "methods_and_checks": [{"for": ["TiCl3(NH2)", "ZrCl3(NH2)", "HfCl3(NH2)", "VCl3(NH2)"], "about": "Single points, in Gaussian bases, on PBE0-D3(BJ) structures, with shared vibrational and spin–orbit terms. CCSD(T) is in a triple-zeta basis, with MP2's correction to quadruple zeta. A member may never have been made. The check that follows covers only the members that are marked as within it. On 30 measured transition metals' bond enthalpies (nearly all to F, Cl or methyl, and none of them to Zr or Hf), ωB97M-V is off by a mean of 18 kJ/mol (4.8%), and passes the marks that were set beforehand."}, {"for": ["SiCl3(NH2)", "GeCl3(NH2)", "SnCl3(NH2)"], "about": "Single points, in Gaussian bases, on PBE0-D3(BJ) structures, with shared vibrational and spin–orbit terms. CCSD(T) is in a triple-zeta basis, with MP2's correction to quadruple zeta. A member may never have been made. The check that follows covers only the members that are marked as within it. On 36 measured main-group bond enthalpies (nearly all to H, halogens or alkyls, and none of them to Ga or In), ωB97M-V is off by a mean of 10 kJ/mol (3.1%), and passes the marks that were set beforehand."}], "members": [{"member": "TiCl3(NH2)", "ωB97M-V": 312.5, "PBE0-D3(BJ)": 320.0, "r²SCAN-D4": 341.3, "ωB97M(2)": 335.9, "CCSD(T)": 336.1}, {"member": "ZrCl3(NH2)", "ωB97M-V": 414.5, "PBE0-D3(BJ)": 407.2, "r²SCAN-D4": 403.1, "ωB97M(2)": 416.4, "CCSD(T)": 412.9}, {"member": "HfCl3(NH2)", "ωB97M-V": 446.7, "PBE0-D3(BJ)": 436.0, "r²SCAN-D4": 431.2, "ωB97M(2)": 448.6, "CCSD(T)": 446.1}, {"member": "VCl3(NH2)", "note": "ωB97M-V's reaction energy is 28 kJ/mol below CCSD(T)'s 308 (both electronic), so the main value is unsure. The DFT code warned of VCl3 in CCSD(T) (reference not lowest), so that method's value is less sure.", "ωB97M-V": 266.7, "PBE0-D3(BJ)": 276.1, "r²SCAN-D4": 304.8, "ωB97M(2)": 305.5, "CCSD(T)": 295.1}, {"member": "SiCl3(NH2)", "ωB97M-V": 464.3, "PBE0-D3(BJ)": 439.2, "r²SCAN-D4": 427.8, "ωB97M(2)": 465.3, "CCSD(T)": 457.7}, {"member": "GeCl3(NH2)", "ωB97M-V": 347.5, "PBE0-D3(BJ)": 336.6, "r²SCAN-D4": 324.1, "ωB97M(2)": 360.3, "CCSD(T)": 357.2}, {"member": "SnCl3(NH2)", "ωB97M-V": 298.6, "PBE0-D3(BJ)": 285.2, "r²SCAN-D4": 274.1, "ωB97M(2)": 307.9, "CCSD(T)": 302.2}], "agreement": {"margin": 4.0, "all methods": {"on_each_member's_sign": {"agree": 7, "disagree": 0}, "on_each_pair's_order": {"agree": 18, "disagree": 2, "too_close_to_tell": 1}}, "PBE0-D3(BJ) against ωB97M-V": {"on_each_member's_sign": {"agree": 7, "disagree": 0}, "on_each_pair's_order": {"agree": 20, "disagree": 0, "too_close_to_tell": 1}, "mean_difference": -7.21, "mean_absolute_difference_as_percent_of_the_mean_size": 3.3, "mean_absolute_difference_in_changes_between_members_as_percent_of_their_mean_size": 15.0}, "r²SCAN-D4 against ωB97M-V": {"on_each_member's_sign": {"agree": 7, "disagree": 0}, "on_each_pair's_order": {"agree": 18, "disagree": 2, "too_close_to_tell": 1}, "mean_difference": -6.34, "mean_absolute_difference_as_percent_of_the_mean_size": 7.0, "mean_absolute_difference_in_changes_between_members_as_percent_of_their_mean_size": 34.6}, "ωB97M(2) against ωB97M-V": {"on_each_member's_sign": {"agree": 7, "disagree": 0}, "on_each_pair's_order": {"agree": 20, "disagree": 0, "too_close_to_tell": 1}, "mean_difference": 12.7, "mean_absolute_difference_as_percent_of_the_mean_size": 3.5, "mean_absolute_difference_in_changes_between_members_as_percent_of_their_mean_size": 16.9}, "CCSD(T) against ωB97M-V": {"on_each_member's_sign": {"agree": 7, "disagree": 0}, "on_each_pair's_order": {"agree": 21, "disagree": 0}, "mean_difference": 8.07, "mean_absolute_difference_as_percent_of_the_mean_size": 2.9, "mean_absolute_difference_in_changes_between_members_as_percent_of_their_mean_size": 16.7}}}, {"quantity": "the length of the bond that breaks, in Å", "methods_and_checks": ["Relaxed in PBE0-D3(BJ), in the DFT code. On 33 measured gas-phase bond lengths, PBE0-D3(BJ) is off by a mean of 0.009 Å (0.5%), and passes the marks that were set beforehand."], "members": [{"member": "TiCl3(NH2)", "PBE0-D3(BJ)": 1.839}, {"member": "ZrCl3(NH2)", "PBE0-D3(BJ)": 1.989}, {"member": "HfCl3(NH2)", "PBE0-D3(BJ)": 1.981}, {"member": "VCl3(NH2)", "PBE0-D3(BJ)": 1.788}, {"member": "SiCl3(NH2)", "PBE0-D3(BJ)": 1.683}, {"member": "GeCl3(NH2)", "PBE0-D3(BJ)": 1.799}, {"member": "SnCl3(NH2)", "PBE0-D3(BJ)": 1.997}]}]}